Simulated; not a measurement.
{"formula": "BeS0.246Se0.754", "space_group": "F-43m", "property": "random alloy", "of": {"alloy": "BeS1-xSex", "x": 0.754}, "method": {"name": "r²SCAN on a special quasirandom cell of 130 atoms, at 0 K and without the entropy of mixing; the gap is HSE06's without spin–orbit coupling, self-consistent on one k-point, plus what a dense mesh adds in the end members, and with degenerate band edges averaged", "program": "The DFT code, and icet 4.0 for the arrangement", "known_error": "In our tests on 14 alloys of tetrahedral semiconductors, the gap (with spin–orbit coupling, where that was calculated) was on average 0.2 eV narrower than the measured one (mostly at low temperature); outside the nitrides the bowing was on average 0.1 eV off, and usually too small; and six alloys' interaction parameters lay on average 0.03 eV from those fitted to phase diagrams, usually above."}, "notes": ["The distances are means over each shared site's 4 nearest atoms.", "The formation energy is relative to hcp Be, orthorhombic S₈ and trigonal Se.", "Our list of phases has no other structure of this formula, so none was compared."], "structure": {"cell": {"a": 5.089}, "sites": [["Be", "4a", 0, 0, 0], [{"S": 0.246, "Se": 0.754}, "4c", 0.25, 0.25, 0.25]], "relaxed_in": "r²SCAN", "starting_structure": "one between the relaxed BeS and BeSe, both begun in the structure of BeS, which is a measured one from the Crystallography Open Database"}, "values": {"band_gap_eV": 3.55, "band_gap_with_spin_orbit_eV": 3.43, "gap_type": "indirect", "valence_top_at": "Γ", "conduction_bottom_at": "X", "bowing_at_this_x_eV": 0.46, "end_members_gaps_in_this_structure_eV": {"BeS": 4.09, "BeSe": 3.49}, "mixing_energy_meV_per_atom": 9.6, "interaction_parameter_eV_per_shared_site": 0.103, "formation_energy_eV_per_atom": -0.999, "density_g_per_cm3": 3.85, "volume_Å3_per_atom": 16.48, "volume_above_vegards_law_percent": 0.0, "mean_nearest_neighbour_distances_Å": {"Be–S": 2.14, "Be–Se": 2.23}}, "ground_state": {"method": "r²SCAN", "program": "dft", "energy_above_hull_meV_per_atom": 10}, "notes_on_the_results": {"notes": ["The gap with spin–orbit coupling is HSE06's, less the 0.12 eV that the coupling takes from r²SCAN's gap in this cell.", "The structure is the supercell's average, in BeS's symmetry, and the atoms lie up to 0.12 Å from its sites. A learned potential took the relaxation's first steps, and DFT finished it."]}, "run_times": {"this_property": ["r²SCAN single point, 6 runs (2 atoms): from 3 s (10×10×10 k-mesh) to 8 s (520 k-points) on 4 vCPUs, summing to 31 s.", "r²SCAN relaxation, 2 runs (2 atoms, 7×7×7 k-mesh): 3 s (2 steps) and 5 s (4 steps) on 4 vCPUs.", "r²SCAN relaxation (130 atoms, 2×2×2 k-mesh, 3 steps): 1.7 min on 16 vCPUs (AMD EPYC).", "r²SCAN single point with band energies, 9 runs (2 atoms): from 3 s (7×7×7 k-mesh, bands at 13 k-points) to 6 s (7×7×7 k-mesh, bands at 11 k-points) on 4 vCPUs, summing to 36 s.", "r²SCAN single point with band energies (130 atoms, 1 k-point, bands at 4 k-points): 27 s on 16 vCPUs (AMD EPYC).", "The learned potential PET-MAD, first guess at the structure, which DFT may not use (2 atoms): 12 s on 4 vCPUs (AMD EPYC).", "The learned potential PET-MAD, relaxations of the shaken end members, with the choice of their supercell (130 atoms): 83 s on 4 vCPUs (AMD EPYC).", "HSE06 single point with band energies, 4 runs (2 atoms, bands at 2 k-points): from 5 s (6×6×6 k-mesh) to 9 s (65 k-points) on 16 vCPUs, summing to 25 s.", "icet and the learned potential PET-MAD, search for a special quasirandom structure, and its relaxation to start DFT from (130 atoms): 74 s on 4 vCPUs (AMD EPYC).", "r²SCAN+SOC single point with band energies, 2 runs (2 atoms, 65 k-points, bands at 2 k-points): 4 to 5 s each on 4 vCPUs (AMD EPYC).", "r²SCAN+SOC single point with band energies (130 atoms, 1 k-point, bands at 2 k-points): 2.0 min on 16 vCPUs (AMD EPYC).", "HSE06 single point with unfolded bands (130 atoms, 1 k-point, bands at 2 k-points): 11 min on 32 vCPUs (AMD EPYC).", "Together these used 7.6 vCPU-hours.", "Its runs, timed or not, include those on its pure end members."]}}